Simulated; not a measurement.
{"formula": "Na3TlF7", "space_group": "Cm", "property": "Bader charges", "method": {"name": "r²SCAN, with Bader's analysis of the density", "program": "our DFT code", "known_error": "In our tests on over 100 crystals, our DFT code's and VASP's mean charges of an element differed by 0.01 e in the median, and by about 0.3 e at most, in perchlorates, where our DFT code's match a calculation with all the electrons."}, "notes": ["Sites are numbered by element in the order of the structure's list, and are given only where an element's atoms differ by 0.05 e or more.", "A Bader charge is not an oxidation state: in a salt it's usually smaller, and in an alloy it also counts how the atoms share the space.", "Our own script averages the atoms' charges, and gives any maximum of the density on a bond between two like atoms of a non-metal or metalloid to those atoms.", "Electrons between the atoms, as in an electride, count as an atom's unless the density has a maximum there.", "The values leave out spin–orbit coupling.", "The remaining notes are on the crystal's structure and ground state.", "Without a U, r²SCAN can turn an insulating oxide or halide with moments into a metal.", "r²SCAN can give a metal moments that are too large, or that the real one lacks, and can choose the wrong order."], "caution": "The crystal's structure or ground state is in some doubt; see the notes after the results.", "structure": {"cell": {"a": 8.091, "b": 7.837, "c": 6.139, "beta": 130.03}, "sites": [["Na", "2a", 0, 0, 0], ["Na", "4b", 0.0016, 0.2756, 0.5658], ["Tl", "2a", 0.5658, 0, 0.1289], ["F", "2a", 0.3651, 0, 0.2427], ["F", "2a", 0.6785, 0, 0.8936], ["F", "2a", 0.8995, 0, 0.5309], ["F", "4b", 0.1205, 0.2303, 0.3047], ["F", "4b", 0.3625, 0.2076, 0.8075]], "relaxed_in": "r²SCAN", "starting_structure": "a calculated one from the Alexandria database"}, "values": {"mean_charges_e": {"Na": 0.91, "Tl": 1.94, "F": -0.67}, "charges_of_unlike_sites_e": {"F1": -0.75, "F2": -0.75, "F3": -0.77, "F4": -0.6, "F5": -0.6}, "mean_basin_volumes_Å3": {"Na": 8.2, "Tl": 14.8, "F": 15.6}}, "ground_state": {"method": "r²SCAN", "program": "our DFT code", "energy_above_hull_meV_per_atom": 47, "magnetic_order": "ferromagnetic", "kind_of_order_is_decided_in_this_method": false}, "notes_on_the_results": {"notes": ["The remaining notes are on the crystal's structure and ground state.", "The magnetic order is undecided, since the lowest states are too close to rank with confidence."]}, "run_times": {"this_property": ["Our DFT code, r²SCAN single point with Bader charges (11 atoms, 256 k-points, spin-polarised): 22 s on 16 vCPUs (Intel Xeon)."]}}